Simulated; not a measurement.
{"formula": "Ba2CaUO6", "space_group": "C2/m", "property": "point defect", "of": {"defect": "Nb on U's site"}, "method": {"name": "r²SCAN supercell at one k-point, searched from several starting structures in PBEsol, relaxed in VASP, given its energies by single points in our DFT code, corrected for its size, and set against HSE06's band edges", "program": "VASP 6.6.1 for the supercells' structures, with our DFT code for their energies, our DFT code for the band edges and the permittivity, and pydefect 0.10.1 for the correction", "known_error": "Twenty-four acceptors' levels were 0.26 eV from measured ones on average, and mostly too deep, and localised holes were up to 0.8 eV too deep; formation energies were 0.5 eV off for Schottky and Frenkel pairs, nearly all in halides, and a like calculation of neutral oxygen vacancies was 0.8 eV off. All those tests but the oxygen vacancies' had VASP's energies for the supercells, and not our DFT code's. The cells weren't relaxed again in our DFT code, which would usually change the energies only slightly. A capture's relaxation and emission peak are more sensitive to that."}, "notes": ["Charges from +1 to −1 were calculated, in a supercell of 60 atoms whose images lie 10.6 Å apart. There, at one mean-value k-point, away from Γ, VASP relaxed nine defect structures with PBEsol, and then, with r²SCAN, the best at each charge that the defect held. A relaxation stops, often at its first step in the second functional, once it is predicted to gain under 4 meV more in the first or 8 meV in the second, and that gain is counted. One that runs out of steps may have up to 50 meV left. The size correction (after Kumagai and Oba) uses a static permittivity of 14.0 to 19.5 by axis.", "The remaining notes are on the crystal's structure and ground state.", "Where empty 5f levels set the gap, that in r²SCAN can be far narrower than a hybrid functional's, and we haven't tested it against measurement.", "With spin–orbit coupling a gap in r²SCAN is usually too narrow, so it needn't be nearer the real one than the gap without."], "caution": "Some of these results are doubtful; see the notes after them.", "values": {"host_band_gap_eV": 4.11, "stable_charges": [1, 0, -1], "transition_levels": [{"charges": "+1/0", "above_valence_band_eV": null, "below_conduction_band_eV": null}, {"charges": "0/-1", "above_valence_band_eV": 1.02, "below_conduction_band_eV": 3.09, "kind": "hole localised at the defect"}], "formation_energy_with_fermi_level_at_valence_band_top_eV": {"+1": null, "0": 1.01, "-1": 2.03}, "formation_energy_with_fermi_level_in_mid_gap_eV": -0.03, "growth_for_these_energies": {"favours_the_defect": "most", "chemical_potentials_from_elements_at_0_K_eV": {"Nb": -10.11, "U": -13.16}, "in_equilibrium_with": ["O₂ gas at 1000 K and 1 bar", "solid CaO from the Materials Project", "solid BaO from the Materials Project", "solid Ba₃CaNb₂O₉ from the Materials Project"]}, "unpaired_electrons": {"+1": null, "0": 1, "-1": 0}, "capture_of_a_carrier": {"charge_before": 0, "captures": "electron", "zero_phonon_line_eV": 3.09, "relaxation_energy_eV": 1.05, "mean_phonon_energy_meV": 45, "huang_rhys_factor": 23.3, "classical_barrier_to_nonradiative_capture_eV": 0.99, "emission_peak_if_radiative_eV": 2.04, "emission_width_at_300_K_eV": 0.61}}, "structure": {"cell": {"a": 10.617, "b": 6.117, "c": 6.193, "beta": 125.52}, "sites": [["Ba", "4i", 0.2502, 0, 0.7431], ["Ca", "2a", 0, 0, 0], ["U", "2d", 0, 0.5, 0.5], ["O", "4i", 0.2652, 0, 0.1902], ["O", "8j", 0.0413, 0.2621, 0.3063]], "relaxed_in": "r²SCAN", "starting_structure": "a calculated one from the Alexandria database"}, "ground_state": {"method": "r²SCAN", "program": "our DFT code", "energy_above_hull_meV_per_atom": 0, "magnetic_order": "none"}, "notes_on_the_results": {"notes": ["Those differ slightly, which adds to the error of any difference between the runs, and can by itself fail a check.", "Aligned by the mean electrostatic potential, HSE06's valence-band top lies 0.77 eV below r²SCAN's, and its conduction-band bottom 0.90 eV above r²SCAN's, whose gap is 2.44 eV with the supercell's settings. These values leave out spin–orbit coupling, which narrows the ground state's gap by 0.29 eV. Unless it is said below, a deep level stays put while those edges move, so its depth changes by that edge's shift.", "The formation energies and levels are from single points in our DFT code with r²SCAN, at the same k-point, on the structures that VASP relaxed: the perfect cell's and the defect's at charges of +1 and −1, and also as the trapped hole distorts it. The elements' energies are our DFT code's too, as the chemical potentials are. The structures, the spins, the orbitals that decide which states count and the relaxation that follows a capture are VASP's. So are r²SCAN's own gap and band edges above, and the energy by which the perfect crystal traps a carrier, which therefore compares only roughly with the energies here.", "At the level (0/−1) the hole is localised on a single O (one with 4 Ba, 1 Ca and 1 Nb neighbours). Its energy is taken from the orbital that it empties, in the distorted cell with that orbital filled, since r²SCAN would spread it out, and moves with the valence-band top from r²SCAN to HSE06.", "At a charge of −1, it has 6 O at 2.03 Å, where U had 6 O at 2.09 Å. At a charge of +1, it has 6 O at 1.89 to 2.22 Å, where U had 6 O at 2.09 Å, and lies 0.3 Å off the site, and 2 O atoms have moved 0.7 to 0.8 Å off their sites, and two O have formed a bond of 1.52 Å. At a charge of 0 the defect has the localised hole. 71% of its orbital is on one O, with 17% in all on two more O nearby. The first O's bond to Nb, of 2.03 Å, lengthens by 0.18 Å, its bond to Ca, of 2.34 Å, lengthens by 0.04 Å, and its 4 bonds to Ba, of 2.71 to 3.23 Å, lengthen by between 0.01 and 0.12 Å.", "At a charge of 0 the defect can capture an electron from the conduction-band bottom, which frees 3.09 eV. The atoms then move, by 3.8 amu^½ Å in mass-weighted distance, and give 1.05 eV to phonons, so the emission peaks at 2.04 eV. Of that relaxation, 0.36 eV is the correction for the cell's size, mostly for the ions' polarisation beyond it. The motion and its forces are only those within the cell. By the forces that set off that motion, the phonons' mean energy is 45 meV, and so the Huang–Rhys factor is 23. That makes the band 0.51 eV wide at half its height in the cold, and 0.61 eV at 300 K. The two states' parabolas cross 0.99 eV up, which is the classical barrier to capture without light. Any error in HSE06's gap passes into these energies. Stiff modes rule the phonons' mean energy, so the Huang–Rhys factor is a lower bound. This isn't the light of a transition within Nb's own d or f shells, which wasn't calculated. The electron is taken from its band's edge, though by this method it first traps itself in this crystal, by 0.79 eV, which would lower the zero-phonon line by as much. In our tests in GaN, this method's emission peaks were 0.15 to 0.9 eV too low.", "Where Nb has a partly filled d or f shell, its levels are less sure, since r²SCAN misplaces such a shell. Much of the conduction-band bottom lies on U, whose 5f levels r²SCAN misplaces, so the defect's levels are less sure than usual.", "By this method a hole also traps itself in the perfect crystal, by 0.39 eV, so no more than the rest of its depth binds it to the defect.", "O₂ is taken as no richer than at 1000 K and 1 bar, and all else is at 0 K. With the Fermi level less than 2.09 eV below the conduction-band bottom its energy is below zero, so it would form until it had pushed the Fermi level back.", "The charge 0 is stable by only 0.04 eV, which is within this method's error, so it may not be stable at all. This Nb has no valence electron left to give once the defect's charge is −1, so at +1 the further holes are on the host's atoms. Only the nearest neighbours are listed, so longer bonds may be left out. HSE06 often makes so wide a gap too narrow, by a few tenths of an eV or, in the widest, by over 2 eV, so levels may lie further from one edge or both than is given, and one just inside the true gap may be missed. The edges' error also passes into the formation energies of charged states, and of those with a shallow or localised carrier.", "Another form of this crystal is 1 meV per atom lower, so this one may be unstable to a distortion that this supercell can't hold.", "With two or more holes, this defect may have a lower structure than the search found, since two O atoms can then bond, and not every pair was tried. So the values that this is likeliest to change aren't given, and the others are for the structures that were found."]}, "run_times": {"this_property": ["Our DFT code, r²SCAN single point (10 atoms, 60 k-points): 7 s on 4 vCPUs (Intel Xeon).", "Our DFT code, HSE06 single point with band energies (10 atoms, 60 k-points, bands at 7 k-points): 62 s on 16 vCPUs (Intel Xeon).", "Our DFT code, r²SCAN single point with band energies (10 atoms, 5×5×5 k-mesh, bands at 4 k-points): 13 s on 4 vCPUs (Intel Xeon).", "Our DFT code, r²SCAN DFPT Γ-point phonons, permittivity and Born charges with their ground state (10 atoms, 108 k-points, 288-point k-mesh for the field's response in a reduced basis, 768-point k-mesh for the sum of the electric susceptibility): 11 min on 16 vCPUs (Intel Xeon).", "pydefect, finite-size charge corrections, 15 runs: 1 to 4 s each on 4 vCPUs (AMD EPYC), summing to 36 s.", "Our DFT code, r²SCAN single point, 4 runs (60 atoms, 1 k-point): from 41 s to 95 s (charged cell) on 4 vCPUs (Intel Xeon), summing to 4.3 min.", "Our DFT code, r²SCAN single point with band energies (10 atoms, 5×5×5 k-mesh, bands at 16 k-points): 26 s on 4 vCPUs (Intel Xeon).", "Its runs, timed or not, include those on the perfect crystal, and any on an element, but not those behind its hull of competing phases."]}}